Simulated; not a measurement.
{"formula": "BaGeTeO6", "space_group": "P312", "property": "electric field gradients and quadrupole couplings", "method": {"name": "r²SCAN", "program": "dft", "known_error": "In our tests on 74 crystals, 83 quadrupole couplings of various elements lay typically 10% from the measured ones, and within 25% four times in five, though small ones can be far off."}, "notes": ["The gradients are for atoms at rest. Vzz is the tensor's principal value of largest size. A coupling is the size of eQVzz/h, for the isotope's tabulated quadrupole moment Q (Stone, IAEA, INDC(NDS)-0833, 2021).", "Spin–orbit coupling is left out, which can move the gradients at and beside Te. In our tests it moved some heavy elements' by next to nothing, and Bi's in Bi₂Se₃ by over half.", "The remaining notes are on the crystal's structure and ground state.", "The gap in r²SCAN is typically 20 to 30% too narrow, by our tests."], "structure": {"cell": {"a": 5.11, "c": 5.848}, "sites": [["Ba", "1a", 0, 0, 0], ["Ge", "1d", "1/3", "2/3", 0.5], ["Te", "1f", "2/3", "1/3", 0.5], ["O", "6l", 0.0039, 0.3885, 0.6856]], "relaxed_in": "r²SCAN", "starting_structure": "a calculated one, made by putting other elements into a structure from the Materials Project or the Crystallography Open Database and relaxing it with the learned potential PET-OMat"}, "values": {"sites": {"Ba": {"Vzz_1e21_V_per_m2": -15.2, "asymmetry": 0.0, "isotope": "137Ba", "quadrupole_coupling_size_MHz": 86.8, "highest_NQR_line_MHz": 43.4}, "Ge": {"Vzz_1e21_V_per_m2": 0.84, "asymmetry": 0.0, "isotope": "73Ge", "quadrupole_coupling_size_MHz": 3.99, "highest_NQR_line_MHz": 0.664}, "Te": {"Vzz_1e21_V_per_m2": 2.4, "asymmetry": 0.0}, "O": {"Vzz_1e21_V_per_m2": 10.1, "asymmetry": 0.79, "Vzz_axis": "at 56° to its shortest bond (to Ge)", "isotope": "17O", "quadrupole_coupling_size_MHz": 6.27, "highest_NQR_line_MHz": 1.72}}}, "ground_state": {"method": "r²SCAN", "program": "dft", "energy_above_hull_meV_per_atom": 0, "magnetic_order": "none"}, "notes_on_the_results": {"notes": ["By Löwdin's projections, O's p orbital along the axis of Vzz holds 1.50 electrons, and the two across it 1.77 each on average. These counts move charge from anions to cations, so they compare only between sites with like neighbours, and to about 0.03 electron. In our tests such counts followed large changes of a gradient, but not always those of about 10%."]}, "run_times": {"this_property": ["r²SCAN single point with electric field gradients (9 atoms, 448 k-points): 15 s on 4 vCPUs (AMD EPYC).", "r²SCAN single point (9 atoms, 448 k-points): 21 s on 4 vCPUs (AMD EPYC).", "Together these used 2.4 vCPU-minutes."]}}